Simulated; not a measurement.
{"what": "the W 4f, F 1s, O 1s and Al 2p XPS lines at a defect", "defect": "W in place of Ga", "passivant": "F", "place": "0.5 Å into the amorphous InGaZnO₄ from interface 1, amorphous InGaZnO₄ under amorphous Al₂O₃", "stack": "amorphous Al₂O₃ on amorphous InGaZnO₄", "model": "The clean cell has 270 atoms and is 11.0 × 11.0 Å in the plane. It repeats 14 Å of amorphous InGaZnO₄ and 11 Å of amorphous Al₂O₃, with no vacuum. The periodic stack has 14 Å of amorphous InGaZnO₄ and 11 Å of amorphous Al₂O₃, with two abrupt interfaces and no hydrogen. Both glasses were melted and quenched together, with walls to keep their cations from mixing, on the learned potential NEP89, and then annealed on the learned potential PET-MAD, while a restraint kept the layers from polarising along the normal. This one was chosen from 8 that r²SCAN relaxed, by their energies, gaps, built-in fields and odd coordinations. r²SCAN aged it by keeping whichever of 630 local disturbances lowered it, and relaxed its atoms and its period at a fixed area. The disorder of so small a cell leaves a built-in field of about 0.4 V/nm in the amorphous InGaZnO₄, in r²SCAN. It is one model of many possible local structures.", "method": "XPS binding energies by ΔSCF in VASP 6.6.1, with plane waves to 420 eV and PAW potentials, in the screened hybrid HSE06, the meta-GGA r²SCAN and the GGA PBEsol, each self-consistent. A binding energy is the total energy with one core electron taken from one atom, less the ground state's, with the atoms held. The valence electrons relax about the hole. The hole is spherical and has no spin, and the other core electrons are frozen, so there are no multiplets, spin–orbit splittings, satellites or widths. The structures were relaxed beforehand in our DFT code's HSE06. The runs have the one k-point (¼, ¼, ¼). The electron leaves the cell, and the hole's periodic images are removed by this study's own solution of Komsa and Pasquarello's model, with the layers' calculated optical permittivities. That leaves a lone hole at its nearest interface, with the thick layer on each side going on for ever, and with any layer of under 8.5 Å between them as it is. No layer has free carriers. The defect has the lowest form that a search found near its site, from starts that were built by rule or proposed by learned potentials. It's named as it was built, and its bonds show what it became. Only a few of the added and near atoms have a hole. Most near ones were picked for a bond to an added atom or for the largest change of their potential in our DFT code, so they aren't typical. Each charge has the spin that a search for lower electronic states found in our DFT code, and keeps it with the hole. Of the charges that stayed at the defect, those given are up to three that HSE06 has lowest as the Fermi level crosses the upper half of the gap of amorphous InGaZnO₄, with the one at its top, and the neutral one of a bare O vacancy. None under −4 was tried, and those over +4 only for some impurities and added protons. The defect's own images are removed by that model too, with static permittivities, and its cell is lined up with the clean stack at the far atoms. The PAW files are Al_GW, F, Ga_d, In_d, O, W_sv_GW and Zn. VASP's warning from BRMIX comes once, as a charged cell's run starts from neutral atoms' densities, and is harmless there. Where mixing didn't settle, a run went on by direct minimisation, and any error from FEXCP is that first try's.", "known_errors": "Against measurements, this study's HSE06 values (r²SCAN's at metals) were off on average by 0.32 eV (28.4%) in 55 shifts of atoms at interfaces or defects (with the right sign in 50 of the 51 of 0.3 eV or more), 0.33 eV (12.1%) in 16 shifts between layers (with the right sign in 16 of the 16 of 0.3 eV or more) and 0.42 eV (42% of a typical shift of 1 eV) in 38 lines counted from another element's or from a metal's Fermi level. Our marks are 25% with nine right signs in ten for each of the first two groups, and 0.5 eV for the third. By those, the first misses. Without GeO₂'s values, whose miss led us to change Ge's PAW file, the first group was 0.29 eV (26.6%) off, and the first misses. 49 more measured values have no calculated one. A measured peak's assignment to a bonding is itself often inferred, and some were measured on another shell, as Ga's and Ge's 3d. Of the shifts in the first two groups, W's 3 were 0.08 eV (22%) off, too small; O's 12 were 0.50 eV (32.1%) off. As a test of the frozen core, HSE06's shifts between gas molecules were set against all-electron ΔSCF in PySCF: W 4f was, in one shift, 0.20 eV (5%) too large; F 1s was, on average over 9 shifts, 0.05 eV (3%) off, mostly too large; O 1s was, on average over 15 shifts, 0.02 eV (1%) off; Al 2p was, on average over 2 shifts, 0.15 eV (12%) off. In r²SCAN, a cell of twice the area moved six shifts in three clean stacks by up to 0.04 eV (4% of a shift of 1 eV), and a 4 × 4 mesh of k-points by up to 0.01. A shift between two layers includes this model's interface dipole. Its error can only be judged from the band offsets, which have the functional's own error too. In our DFT code's HSE06 its barrier for holes from amorphous InGaZnO₄ into amorphous Al₂O₃, as a mean over its interfaces, is 1.21 eV (127%) under one laboratory's measurement, and has the opposite sign, so which side's band edge is the higher is probably wrong here. Over this study's defects the size checks average 0.02, 0.03 and 0.07 eV at charges 0, ±1 and ±2 (about 9, 3 and 6% of the initial-state changes), though far-reaching forms have none. At ±3 and ±4, where few have one, the correction for the defect's images averages 0.4 eV (25%). No higher charge has one, so those are the least sure. ", "notes": ["With the defect in charge +2, W271 lies 1.3 Å from the site of Ga14, on which it was put; 14 bonds beyond the defect's own atoms have formed or broken, so the changes include a rearrangement of the stack.", "A hole and its periodic images can pull an empty level under the filled ones, and the lowest state then has electrons in that level, which sudden photoemission need not put there. Where that happened or was likely, or the run didn't settle, the value is instead that of the state which direct minimisation reaches from the ground state's orbitals, with no empty bands, of which VASP warns. That is so in r²SCAN and PBEsol for W271 in charge +2."], "conventions": "A shift is positive where the binding energy is higher, and counts from a layer's mean line in the clean stack: O 1s from that of the amorphous InGaZnO₄ and O 1s and Al 2p from that of the amorphous Al₂O₃. A mean line is that of the layer's regular inner atoms, with their mean initial state and the mean screening of up to three of them. A shift's initial-state part is that of the core's Kohn–Sham level in the ground state, and its final-state part is the rest, which comes from how the hole is screened. Where both layers have an element, each atom's shift counts from the layer in which it lies. No shift between the two layers is given, since this model's interface dipole is probably far from a real stack's. Each binding energy is calculated as a difference from the same line in a gas, and put on an absolute scale by the measured W 4f₇/₂ at 37.92 eV in W(CO)₆ (as given in Chen, Lawrence Berkeley Laboratory preprint LBL-11443, 1980), F 1s at 694.23 eV in HF (as given in Huang, J. Chem. Theory Comput., 20, 7990, 2024), O 1s at 539.9 eV in H₂O (as given in Huang, J. Chem. Theory Comput., 20, 7990, 2024) and Al 2p at 79.33 eV in Al(C₅H₇O₂)₃ (as given in Schaaf, Lawrence Berkeley Laboratory preprint LBL-4176, 1975, on an old scale that is probably about 0.2 eV low). A shift uses no measured value. The valence edge of amorphous InGaZnO₄ is its bulk's, at the layer's middle in the clean stack, in each functional's own bands, and a crystal's includes spin–orbit coupling. Its distance from this cell's last filled level is our DFT code's, with r²SCAN's for PBEsol. A measurement from the Fermi level is higher by that level's height over the edge. An IAO charge is an atom's charge in our DFT code's intrinsic atomic orbitals, in HSE06, without the hole. Atoms keep their numbers in the clean stack. A depth counts from the plane that divides two layers, which an interface's own atoms can lie on either side of. Interface 1 is amorphous InGaZnO₄ under amorphous Al₂O₃. Interface 2 is amorphous InGaZnO₄ over amorphous Al₂O₃. Added atoms follow the last. A change is an atom's binding energy with the defect, less its own in the clean stack. Places in Å count from the defect's centre, with z across the layers.", "mean_lines_of_the_clean_stack": [{"line": "O 1s", "layer": "amorphous InGaZnO₄", "inner_atoms": 45, "of_which_a_hole_counts_in_the_mean": 3, "shift_eV": "the zero", "O 1s binding energy from the valence edge of amorphous InGaZnO₄, eV": {"HSE06": 527.74, "r²SCAN": 528.57, "PBEsol": 528.93}, "standard_deviation_of_their_initial_state_shifts_in_PBEsol_eV": 0.34, "slope_of_the_layer's_initial_state_shifts_along_z_in_PBEsol_eV_per_nm": -0.08, "part of the line that is screening by the other layers, in the continuum model, eV": 0.02}, {"line": "Al 2p", "layer": "amorphous Al₂O₃", "inner_atoms": 25, "of_which_a_hole_counts_in_the_mean": 3, "shift_eV": "the zero", "Al 2p binding energy on a scale that puts the mean O 1s line of the amorphous Al₂O₃ at 531 eV, eV": {"HSE06": 74.56, "r²SCAN": 74.51, "PBEsol": 74.42}, "standard_deviation_of_their_initial_state_shifts_in_PBEsol_eV": 0.38, "slope_of_the_layer's_initial_state_shifts_along_z_in_PBEsol_eV_per_nm": 0.22, "part of the line that is screening by the other layers, in the continuum model, eV": -0.04}, {"line": "O 1s", "layer": "amorphous Al₂O₃", "inner_atoms": 40, "of_which_a_hole_counts_in_the_mean": 3, "shift_eV": "the zero", "standard_deviation_of_their_initial_state_shifts_in_PBEsol_eV": 0.42, "slope_of_the_layer's_initial_state_shifts_along_z_in_PBEsol_eV_per_nm": 0.22, "part of the line that is screening by the other layers, in the continuum model, eV": -0.05}], "the_same_atoms_in_the_clean_stack": [{"atom": "O138", "place": "2.2 Å into the amorphous InGaZnO₄ from interface 1", "bonds_angstrom": {"Ga3": 1.928, "Ga14": 1.977, "Zn44": 2.104, "In38": 2.374}, "iao_charge": -0.88, "O 1s shift, eV": {"HSE06": 0.29, "r²SCAN": 0.28, "PBEsol": 0.27}, "parts_of_PBEsol's_shift_eV": {"initial_state": 0.24, "final_state": 0.03}}, {"atom": "Al180", "place": "1.1 Å into the amorphous Al₂O₃ from interface 1", "bonds_angstrom": {"O259": 1.818, "O268": 1.858, "O254": 1.87, "O226": 1.871, "O230": 1.994, "O260": 2.104}, "iao_charge": 1.26, "Al 2p shift, eV": {"HSE06": -0.25, "r²SCAN": -0.25, "PBEsol": -0.27}, "parts_of_PBEsol's_shift_eV": {"initial_state": -0.13, "final_state": -0.14}}], "with_the_defect": [{"charge": "+2", "net_spin_moment_mu_B": 0, "Fermi levels at which our DFT code's HSE06 has it lowest of the charges that stayed at the defect, in eV over the valence edge of amorphous InGaZnO₄ where that layer comes nearest, in a gap of 2.62 eV": [0.0, 2.62], "place": "at interface 1", "new_bonds_angstrom": {"Ga7–O83": 2.03, "Ga7–O117": 1.95, "Ga8–O130": 2.05, "In39–O260": 2.29, "Zn44–O253": 2.0, "Zn60–O126": 2.16, "O84–W271": 1.75, "O138–W271": 1.82, "Al157–F272": 1.92, "Al180–F272": 2.08, "Al192–F272": 2.07, "O260–W271": 1.74, "O264–W271": 1.8}, "broken_bonds_angstrom": {"Ga7–O84": 3.43, "In31–O117": 2.83, "Zn44–O138": 3.24, "Zn44–O264": 3.49, "Zn60–O129": 2.77, "Al157–O260": 5.9, "Al180–O260": 6.42, "Al192–O260": 6.71}, "atoms_with_a_hole": [{"atom": "W271", "which": "added", "place": "1.4 Å into the amorphous InGaZnO₄ from interface 1", "bonds_angstrom": {"O260": 1.74, "O84": 1.75, "O264": 1.805, "O138": 1.816}, "iao_charge": 1.99, "W 4f₇/₂ binding energy from the valence edge of amorphous InGaZnO₄, eV": {"HSE06": 33.68, "r²SCAN": 33.82, "PBEsol": 33.55}}, {"atom": "F272", "which": "added", "place": "1.3 Å into the amorphous Al₂O₃ from interface 1", "bonds_angstrom": {"Al157": 1.92, "Al192": 2.07, "Al180": 2.083}, "bond_angles_degrees": [91, 95, 120], "iao_charge": -0.49, "F 1s binding energy on a scale that puts the mean O 1s line of the amorphous Al₂O₃ at 531 eV, eV": {"HSE06": 686.66, "r²SCAN": 686.72, "PBEsol": 686.49}}, {"atom": "O138", "which": "bonded to the added W", "place": "2.5 Å into the amorphous InGaZnO₄ from interface 1", "bonds_angstrom": {"W271": 1.816, "Ga3": 1.94, "In38": 2.396}, "bond_angles_degrees": [99, 121, 136], "iao_charge": -0.69, "O 1s shift, eV": {"HSE06": 1.94, "r²SCAN": 1.86, "PBEsol": 1.69}, "parts_of_PBEsol's_shift_eV": {"initial_state": 1.51, "final_state": 0.18}, "change_eV": {"HSE06": 1.65, "r²SCAN": 1.58, "PBEsol": 1.43}, "parts_of_PBEsol's_change_eV": {"initial_state": 1.27, "final_state": 0.16}}, {"atom": "Al180", "which": "bonded to the added F", "place": "1.2 Å into the amorphous Al₂O₃ from interface 1", "bonds_angstrom": {"O254": 1.833, "O259": 1.843, "O226": 1.866, "O268": 1.869, "O230": 1.925, "F272": 2.083}, "iao_charge": 1.3, "Al 2p shift, eV": {"HSE06": 0.56, "r²SCAN": 0.53, "PBEsol": 0.45}, "parts_of_PBEsol's_shift_eV": {"initial_state": 0.52, "final_state": -0.07}, "change_eV": {"HSE06": 0.81, "r²SCAN": 0.78, "PBEsol": 0.73}, "parts_of_PBEsol's_change_eV": {"initial_state": 0.65, "final_state": 0.08}}], "near_atoms_angstrom": {"O264": [-0.02, 1.71, 0.07], "F272": [-0.77, -0.84, 1.3], "W271": [0.77, 0.84, -1.3], "O84": [1.62, -0.66, -1.02], "O138": [-0.54, 0.22, -2.4], "O115": [1.74, -0.2, 2.21], "Al157": [0.12, -0.2, 2.88], "O262": [-0.93, 1.27, 2.68], "O62": [0.97, -2.86, 0.92], "O268": [-2.93, -1.08, -0.61], "Al180": [-2.85, -0.97, 1.26], "O225": [2.92, 1.46, 0.23], "Al192": [-0.61, -2.84, 1.79], "O260": [1.54, 1.88, -2.46], "Al182": [2.15, -1.97, 1.93], "O259": [-3.36, 0.78, 1.0], "O226": [-2.27, -2.75, 1.25], "O98": [0.22, -2.04, 3.25], "O230": [-2.57, -0.79, 3.16]}, "PBEsol's initial-state changes of the near atoms' lines, with no hole, eV": {"O264 1s": 1.25, "O84 1s": 0.79, "O138 1s": 1.27, "O115 1s": 0.45, "Al157 2p": 0.52, "O262 1s": 0.61, "O62 1s": 0.38, "O268 1s": 0.66, "Al180 2p": 0.65, "O225 1s": 0.74, "Al192 2p": 0.45, "O260 1s": 0.98, "Al182 2p": 0.32, "O259 1s": 0.74, "O226 1s": 0.42, "O98 1s": 0.48, "O230 1s": 0.35}}], "agreement_of_the_functionals_on_the_changes": {"margin": 0.1, "all methods": {"on_each_atom's_sign": {"agree": 2, "disagree": 0}, "on_each_pair's_order": {"agree": 1, "disagree": 0}}, "r²SCAN against HSE06": {"on_each_atom's_sign": {"agree": 2, "disagree": 0}, "on_each_pair's_order": {"agree": 1, "disagree": 0}, "mean_difference": -0.05, "mean_absolute_difference_as_percent_of_the_mean_size": 4.1, "mean_absolute_difference_in_changes_between_atoms_as_percent_of_their_mean_size": 4.8}, "PBEsol against HSE06": {"on_each_atom's_sign": {"agree": 2, "disagree": 0}, "on_each_pair's_order": {"agree": 1, "disagree": 0}, "mean_difference": -0.15, "mean_absolute_difference_as_percent_of_the_mean_size": 12.2, "mean_absolute_difference_in_changes_between_atoms_as_percent_of_their_mean_size": 16.7}}, "median minutes for one hole on 32 CPUs, with each functional starting from the last one's orbitals": {"PBEsol": 7.3, "r²SCAN": 5.7, "HSE06": 59.7}, "run_times": ["single points of the ground state in VASP, in PBEsol, then r²SCAN, then HSE06, 2 runs (270 to 271 atoms): 6,063 to 6,385 s each on 32 vCPUs (AMD EPYC, Intel Xeon).", "single points with a core hole in VASP, in PBEsol, then r²SCAN, then HSE06, 15 runs (270 to 271 atoms): 2,767 to 10,316 s each on 32 vCPUs (AMD EPYC, Intel Xeon).", "single points with a core hole in VASP, in PBEsol, then r²SCAN (271 atoms): 2,225 s on 32 vCPUs (Intel Xeon).", "single points with a core hole and no empty bands in VASP, from PBEsol's ground state, in PBEsol, then r²SCAN (271 atoms): 1,251 s on 32 vCPUs (AMD EPYC)."]}